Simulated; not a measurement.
{"formula": "ZrSe2", "space_group": "P2_1/m", "property": "electronic permittivity and Born charges", "method": {"name": "HSE06 perturbation theory, with the ions held, on the structure from r²SCAN", "program": "dft", "known_error": "In our tests of HSE06 on 19 crystals without moments, the electronic permittivity was typically 2% from the measured one, and at worst 35% too low."}, "notes": ["The indices and the reflectance, at normal incidence, hold well below the gap and above the vibrations, and the polarisability is by Clausius and Mossotti's relation. A single permittivity is a mean over directions, and the single index and the reflectance follow from the mean electronic permittivity. The principal indices are listed lowest first, and the birefringence is their spread.", "Tensors have x along a and y in the plane of a and b, and a Born tensor is that of the atom at its site's listed position, with a row for each direction of the field. An element's sites are numbered in the structure's order.", "The structure's stability wasn't tested in HSE06."], "caution": "Some of these results are doubtful; see the notes after them.", "structure": {"cell": {"a": 5.414, "b": 3.97, "c": 6.935, "beta": 107.93}, "sites": [["Zr", "2e", 0.1346, 0.25, 0.2737], ["Se", "2e", 0.7232, 0.25, 0.4308], ["Se", "2e", 0.7281, 0.25, 0.9352]], "relaxed_in": "r²SCAN", "starting_structure": "a calculated one from the Alexandria database"}, "values": {"electronic_permittivity": 10.5, "refractive_index": 3.24, "principal_refractive_indices": [3.096, 3.151, 3.466], "birefringence": 0.37, "reflectance_below_the_gap": 0.279, "electronic_polarisability_Å3_per_formula_unit": 12.9, "electronic_permittivity_tensor": [[9.62, 0, -0.3], [0, 9.93, 0], [-0.3, 0, 12.0]], "born_charges_e": [{"site": "Zr", "mean": 4.54, "tensor": [[3.47, 0, -0.43], [0, 4.64, 0], [-0.52, 0, 5.51]]}, {"site": "Se1", "mean": -2.43, "tensor": [[-2.76, 0, 0.45], [0, -2.06, 0], [0.48, 0, -2.49]]}, {"site": "Se2", "mean": -2.11, "tensor": [[-0.71, 0, -0.02], [0, -2.59, 0], [0.04, 0, -3.02]]}]}, "ground_state": {"method": "r²SCAN", "program": "dft", "energy_above_hull_meV_per_atom": 72, "magnetic_order": "none"}, "notes_on_the_results": {"notes": ["Where the gap without exact exchange is narrow or closed, as it is here, HSE06's electronic permittivity can be far off.", "The remaining notes are on the crystal's structure and ground state.", "The crystal lies 72 meV per atom above another structure of this formula, one from the Materials Project in space group P-3m1.", "At its size, the gap in r²SCAN is typically 20 to 40% too narrow, by our tests, and can be under half the real one."]}, "run_times": {"this_property": ["HSE06 single point (6 atoms, 60 k-points): 20 s on 16 vCPUs (Intel Xeon).", "HSE06 DFPT permittivity and Born charges with their ground state (6 atoms, 60 k-points, further k-points of its own for the field's response): 17 min on 16 vCPUs (Intel Xeon).", "Together these used 4.5 vCPU-hours."]}}